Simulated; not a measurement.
{"formula": "Ag2HgSnSe4", "space_group": "Pmn2_1", "property": "point defect", "of": {"defect": "Se vacancy", "site": ["Se", "2a", 0, 0.3489, 0.8529]}, "method": {"name": "r²SCAN+rVV10 supercell at one k-point, searched from several starting structures in PBEsol, corrected for its size, and set against HSE06's band edges, with the energies of the states that are stable or nearly so from a larger supercell of 96 atoms", "program": "VASP 6.6.1, with our DFT code for the band edges and the permittivity, and pydefect 0.10.1 for the correction", "known_error": "Seven anion vacancies' levels were 0.6 eV from measured ones on average; formation energies were 0.5 eV off for Schottky and Frenkel pairs, nearly all in halides, and a like calculation of neutral oxygen vacancies was 0.8 eV off; those tests had no larger supercell and no host whose gap r²SCAN closes."}, "notes": ["An element's sites are numbered in the order in which the structure lists them.", "The remaining notes are on the crystal's structure and ground state.", "r²SCAN+rVV10 puts Cu's and Ag's filled d levels too high, so such a compound's gap is typically 0.6 to 1.1 eV too narrow, and can close."], "caution": "Some of these results are doubtful; see the notes after them.", "structure": {"cell": {"a": 8.386, "b": 7.45, "c": 7.073}, "sites": [["Ag", "4b", 0.2438, 0.1794, 0], ["Hg", "2a", 0, 0.3518, 0.4695], ["Sn", "2a", 0, 0.6678, 0.9791], ["Se", "2a", 0, 0.3489, 0.8529], ["Se", "2a", 0, 0.6828, 0.3408], ["Se", "4b", 0.2554, 0.1562, 0.3665]], "relaxed_in": "r²SCAN+rVV10", "starting_structure": "a measured one from the Crystallography Open Database"}, "values": {"host_band_gap_eV": 0.43, "stable_charges": [0], "further_charges_may_be_stable": true, "transition_levels": [], "formation_energy_with_fermi_level_at_valence_band_top_eV": {"0": 1.24}, "formation_energy_with_fermi_level_in_mid_gap_eV": 1.24, "growth_for_these_energies": {"favours_the_defect": "most", "chemical_potentials_from_elements_at_0_K_eV": {"Se": -0.19}, "in_equilibrium_with": ["the phases into which the crystal would decompose, in its place", "solid SnSe₂ from the Materials Project", "solid Ag₈SnSe₆ from the Materials Project", "solid AgSnSe₂ from the Materials Project"]}, "opposite_growth": {"chemical_potentials_from_elements_at_0_K_eV": {"Se": -0.05}, "in_equilibrium_with": ["the phases into which the crystal would decompose, in its place", "solid SnSe₂ from the Materials Project", "solid Ag₈SnSe₆ from the Materials Project", "solid AgSe₂ (structure by analogy)"], "adds_to_formation_energy_eV": 0.14}}, "ground_state": {"method": "r²SCAN+rVV10", "program": "our DFT code", "energy_above_hull_meV_per_atom": 14, "magnetic_order": "none"}, "notes_on_the_results": {"notes": ["Charges from +2 to 0 were calculated, in a supercell of 48 atoms whose images lie 10.3 Å apart. There, at one mean-value k-point, away from Γ, VASP relaxed 28 defect structures with PBEsol, and then, with r²SCAN+rVV10, the best at each charge that the defect held. A relaxation stops, often at its first step in the second functional, once it is predicted to gain under 4 meV more in the first or 8 meV in the second, and that gain is counted. One that runs out of steps may have up to 50 meV left. The size correction (after Kumagai and Oba) uses a static permittivity taken as 12.4 to 16.6 by axis. In our DFT code's perturbation theory with r²SCAN a polar vibration is too near zero in frequency to fix the permittivity, and that vibration is taken as real and very soft. That functional gives this crystal next to no gap, so the permittivity is a rough one, from a coarse k-mesh that avoids the points of high symmetry. Each of three sites of Se had its own search through the charges. The numbers here are for the site Se1, on which the defect costs least in r²SCAN+rVV10, to within 0.1 eV, in mid-gap.", "Aligned by the mean electrostatic potential, HSE06's valence-band top lies 0.30 eV below r²SCAN+rVV10's, and its conduction-band bottom 0.09 eV above r²SCAN+rVV10's, whose gap is 0.04 eV with the supercell's settings. Since its bands meet or nearly do, r²SCAN+rVV10's edges needn't be the same states as HSE06's, so whatever rests on them is rough. Spin–orbit coupling is left out, and may narrow that gap by up to a few tenths of an eV. Unless it is said below, a deep level stays put while those edges move, so its depth changes by that edge's shift.", "With r²SCAN+rVV10, VASP also relaxed the states that are stable or nearly so in a larger supercell, of 96 atoms whose images lie 13.3 Å apart, and corrected them likewise. That changed their energies by −0.03 eV at 0. The results include those changes, while the structures and any other state's energy are the first cell's. Counting from the valence-band top, the first cell alone gave no level in the gap.", "The defect seems to be neutral at every Fermi level, with no level in the gap.", "At a charge of 0, its nearest Sn (at first 2.54 Å away) moves about 0.6 Å inwards, its 2 nearest Ag (at first 2.62 Å away) move about 0.55 Å outwards, and its nearest Hg (at first 2.71 Å away) moves about 0.55 Å outwards.", "These energies put the crystal 14 meV per atom above its competing phases of other formulas, which is within the functional's error, so it is taken as level with them, which narrows the chemical potentials' range or fixes them.", "No run was made at a negative charge, since the search stops where PBEsol shows no level of the defect's own for more electrons, so such a state isn't ruled out.", "The levels on the other sites are only for information, and are from r²SCAN+rVV10's energies in the first supercell, counted from HSE06's valence-band top. On Se3 it costs 0.15 eV more in mid-gap, and has (+2/0) at 0.21 eV. On Se2 it costs 0.06 eV less in mid-gap, and has no level in the gap.", "A separate search, for the crystal's doping limits, found this defect lower in the first supercell, with a formation energy at the valence-band top of 0.99 eV at a charge of +2, though perhaps on another site. So a stable charge or a level may be missing or wrong here."]}, "run_times": {"this_property": ["Our DFT code, r²SCAN single point, 2 runs (16 atoms): 23 s (24 k-points) and 72 s (200 k-points) on 4 vCPUs (Intel Xeon).", "Our DFT code, r²SCAN single point with band energies (16 atoms, 120 k-points, bands at 127 k-points): 4 s on one H100 GPU.", "Our DFT code, r²SCAN single point with band energies, 2 runs (16 atoms, 120 k-points): 14 s (bands at 20 k-points) and 31 s (bands at 18 k-points) on 16 vCPUs.", "Our DFT code, r²SCAN single point with band energies (16 atoms, 54 k-points, bands at 4 k-points): 40 s on 4 vCPUs (Intel Xeon).", "Our DFT code, HSE06 single point with band energies, 2 runs (16 atoms, 36 k-points): 3.4 min (bands at 4 k-points) and 12 min (bands at 3 k-points) on 16 vCPUs (AMD EPYC).", "Our DFT code, HSE06 single point (16 atoms, 36 k-points): 9.7 min on 16 vCPUs (Intel Xeon).", "Our DFT code, r²SCAN DFPT permittivity and Born charges with their ground state (16 atoms, 3×3×3 k-mesh): 6.3 min on 16 vCPUs (AMD EPYC).", "Our DFT code, r²SCAN DFPT Γ-point phonons with their ground state (16 atoms, 3×3×3 k-mesh): 76 min on 16 vCPUs (AMD EPYC).", "pydefect, finite-size charge corrections, 28 runs: 2 to 4 s each on 4 vCPUs, summing to 66 s.", "Its runs, timed or not, include those on the perfect crystal, and any on an element, but not those behind its hull of competing phases."]}}